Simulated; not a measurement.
{"formula": "La3Rh4Sn4", "space_group": "I-43m", "property": "relaxed structure and formation energy", "method": {"name": "r²SCAN", "program": "dft", "known_error": "On alloys and other crystals with few anions or none in our tests, it missed measured formation enthalpies by 0.05 eV per atom and volumes by 1.5% on average. Its competing phases and elements may have used any of our builds. Put on one zero, their energies agreed within 0.13 meV per atom in nine of ten, but about one magnetic run in fifty ended in another state."}, "notes": ["A learned potential took the relaxation's first steps, and DFT finished it. No distortion of lower symmetry was looked for, except any that an order of spins or orbitals brings, so the crystal may be unstable against one.", "The values with spin–orbit coupling rest on a further run, with no atom moved and the spins started along c. All the others leave it out.", "The hull is built from a list of measured and predicted phases of these elements, in the same method. Most of those were relaxed by a learned potential and then loosely by DFT, which in a few left the potential's cell as it was.", "In our tests the cohesive energies of 22 transition metals missed by 0.4 eV per atom on average, and a compound carries its elements' errors in proportion.", "The states at the Fermi level are averaged over about 0.1 eV.", "The formation energy is relative to double hcp La, fcc Rh and grey Sn.", "r²SCAN puts grey tin, the reference for Sn, about 0.1 eV per atom too far below white tin, the metal (against the real difference in Mehl et al., arXiv:2010.07168). So a metal's formation energy can be about 0.1 eV too high for each Sn atom, as our fit to measured intermetallics also finds, with a wide scatter. That changes its energy above the hull only where elemental Sn is a competing phase."], "caution": "Some of these results are doubtful; see the notes after them.", "structure": {"cell": {"a": 8.053}, "sites": [["La", "6b", 0, 0.5, 0.5], ["Rh", "8c", 0.1245, 0.1245, 0.1245], ["Sn", "8c", 0.3059, 0.3059, 0.3059]], "relaxed_in": "r²SCAN", "before_relaxation": {"source": "a guess, made by putting other elements into a structure that a learned potential had relaxed, and scaling its cell", "space_group": "I-43m", "cell": {"a": 8.16}, "sites": [["La", "6b", 0, 0.5, 0.5], ["Rh", "8c", 0.1268, 0.1268, 0.1268], ["Sn", "8c", 0.3084, 0.3084, 0.3084]]}}, "values": {"formation_energy_eV_per_atom": -0.761, "energy_above_hull_meV_per_atom": 119, "cohesive_energy_eV_per_atom": 5.0, "band_gap_eV": 0.0, "states_at_fermi_level_per_eV_per_atom": 0.45, "unenhanced_sommerfeld_coefficient_mJ_per_K2_per_mol_of_atoms": 1.06, "density_g_per_cm3": 8.29, "volume_Å3_per_atom": 23.74, "magnetic_order": "ferromagnetic", "kind_of_order_is_decided_in_this_method": true, "net_moment_μB_per_formula_unit": 1.12, "formation_energy_with_spin_orbit_eV_per_atom": -0.761, "band_gap_with_spin_orbit_eV": 0.0, "states_at_fermi_level_with_spin_orbit_per_eV_per_atom": 0.45, "dimensions_of_bonding": 3, "is_polar": false, "nearest_neighbours_Å": {"Rh–Sn": 2.53, "La–Sn": 3.31}, "neighbours": {"La": "8 Sn (4 at 3.31 and 4 at 3.82 Å), 4 Rh at 3.34 Å and 4 La at 4.03 Å", "Rh": "4 Sn (1 at 2.53 and 3 at 2.68 Å), 3 Rh at 2.83 Å and 3 La at 3.34 Å", "Sn": "4 Rh (1 at 2.53 and 3 at 2.68 Å) and 6 La (3 at 3.31 and 3 at 3.82 Å)"}, "lowest_mixture_of_other_formulas": [{"formula": "LaRhSn", "space_group": "P-62m", "share_of_atoms": 0.545, "formation_energy_eV_per_atom": -0.937, "structure_is_from": "the Materials Project"}, {"formula": "LaRh2Sn2", "space_group": "P4/nmm", "share_of_atoms": 0.455, "formation_energy_eV_per_atom": -0.813, "structure_is_from": "OQMD"}], "energy_above_that_mixture_meV_per_atom": 119}, "notes_on_the_results": {"notes": ["Another structure of this formula, one from Alexandria in space group Immm, lies 75 meV per atom below the crystal. That structure has a formation energy of −0.836 eV per atom and 22.4 Å³ per atom, and is listed with 11 atoms in its primitive cell. On its own mesh of k-points, that structure's gap is zero in r²SCAN.", "DFT often gives a metal weak moments that the real one lacks, so this one's may not be real."]}, "run_times": {"relaxation_and_ground_state": ["The learned potential PET-MAD, first guess at the structure, which DFT may not use (11 atoms): 14 s on 4 vCPUs (AMD EPYC).", "r²SCAN single point, 10 runs: from 16 s (11 atoms, 5×5×5 k-mesh, light settings) to 79 s (22 atoms, 54 k-points, spin-polarised, light settings) on 4 vCPUs (Intel Xeon), summing to 7.0 min.", "r²SCAN relaxation (11 atoms, 6×6×6 k-mesh, spin-polarised, 4 steps): 18 s on 16 vCPUs (Intel Xeon).", "r²SCAN single point with band energies, 2 runs (11 atoms, 7×7×7 k-mesh, spin-polarised): 11 s (bands at 25 k-points) and 14 s (bands at 50 k-points) on 16 vCPUs (AMD EPYC).", "r²SCAN single point with density of states (11 atoms, 5×5×5 k-mesh, 10×10×10 k-mesh for the density of states, spin-polarised): 32 s on 16 vCPUs (Intel Xeon).", "r²SCAN+SOC single point with density of states (11 atoms, 5×5×5 k-mesh, 10×10×10 k-mesh for the density of states): 51 s on 16 vCPUs (AMD EPYC).", "Together these used 62 vCPU-minutes."]}}